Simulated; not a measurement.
{"formula": "Sr2MnZrS5", "space_group": "Cmc2_1", "property": "surface energy and band edges", "of": {"face": "(0 2 1)", "terminations": ["S, with S at 0.33 Å and Zr at 0.88 Å beneath it as cut", "2 S, with Mn at 0.35 Å beneath it as cut"]}, "method": {"name": "r²SCAN on a slab", "program": "dft"}, "notes": ["The cut breaks 8.4 Sr–S (2.93 to 3.44 Å), 3.4 Mn–S (2.49 Å) and 3.4 Zr–S (2.60 Å) bonds per nm², besides 3.4 Sr–S (3.65 Å) contacts, for the two new faces together.", "The slab's two sides differ, so its energy and stress are their means, and any pair of numbers is in the order of the terminations.", "The slab is bare and stoichiometric. A learned potential (PET-OMat) chose its cut.", "The remaining notes are on the crystal's structure and ground state.", "r²SCAN can choose the wrong magnetic order, or give one to a crystal that really has none."], "caution": "Some of these results are doubtful; see the notes after them.", "structure": {"cell": {"a": 3.927, "b": 17.093, "c": 12.513}, "sites": [["Sr", "4a", 0, 0.102, 0], ["Sr", "4a", 0, 0.127, 0.3634], ["Mn", "4a", 0, 0.4418, 0.2301], ["Zr", "4a", 0, 0.2127, 0.6528], ["S", "4a", 0, 0.062, 0.6238], ["S", "4a", 0, 0.2803, 0.014], ["S", "4a", 0, 0.3033, 0.2914], ["S", "4a", 0, 0.3581, 0.6743], ["S", "4a", 0, 0.501, 0.3972]], "relaxed_in": "r²SCAN", "starting_structure": "a calculated one from the Alexandria database", "slab": {"atoms": 108, "thickness_A": 21.2, "surface_cell": {"a": 7.86, "b": 15.28, "gamma": 82.6}}}, "values": {"mean_surface_energy_J_per_m2": null, "ionisation_energy_eV": null, "electron_affinity_eV": null}, "ground_state": {"method": "r²SCAN", "program": "dft", "energy_above_hull_meV_per_atom": 19, "magnetic_order": "antiferromagnetic"}, "notes_on_the_results": {"notes": ["As cut, the slab has an electric field inside, from a polar cut or from charge that passes between its sides, and it wasn't relaxed. Another termination of this face needn't have one. Such a field tilts a slab's levels, and makes its energy depend on its thickness. So its figures are unreliable, and none is given as a value.", "The remaining notes are on the crystal's structure and ground state.", "Without a U, the gap in r²SCAN of a compound with moments on an open d shell can be several times too narrow."], "on_the_method": {"known_error": "None applies, since it gives no value."}}, "run_times": {"this_property": ["The learned potential PET-OMat, first guess at the structure, which DFT may not use (36 atoms): 10 s on 4 vCPUs (AMD EPYC).", "The learned potential PET-OMat, screening and relaxations of candidate slabs, 7 runs: from 11 s (at most 96 atoms) to 4.6 min (at most 200 atoms, 7 faces) on 16 vCPUs, summing to 16 min.", "r²SCAN relaxation in a fixed cell, 6 runs (spin-polarised, cell with vacuum): from 59 s (72 atoms, 6 k-points, 5 steps) to 11 min (108 atoms, 6 k-points, 6 steps) on 16 vCPUs, summing to 23 min.", "r²SCAN single point, 23 runs (spin-polarised): from 17 s (36 atoms, 18 k-points) to 9.7 min (72 atoms, 49 k-points, cell with vacuum) on 16 vCPUs, summing to 64 min.", "r²SCAN single point, 4 runs (spin-polarised, cell with vacuum): from 7.2 min (108 atoms, 28 k-points) to 24 min (144 atoms, 21 k-points) on 32 vCPUs (Intel Xeon), summing to 54 min.", "r²SCAN single point with band energies, 4 runs (spin-polarised): from 12 s (36 atoms, 8 k-points, bands at 1 k-point) to 8.6 min (108 atoms, 9 k-points, bands at 14 k-points, cell with vacuum) on 16 vCPUs (AMD EPYC), summing to 22 min.", "HSE06 single point (36 atoms, 8 k-points, spin-polarised): 68 s on 32 vCPUs (Intel Xeon).", "HSE06 single point, 2 runs (72 atoms, spin-polarised, cell with vacuum): 11 min (6 k-points) and 16 min (4 k-points) on 16 vCPUs.", "Together these used 70 vCPU-hours.", "These runs were for 9 cuts of its faces together."]}}